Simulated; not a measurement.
{"formula": "Ti2SnC", "space_group": "P6_3/mmc", "property": "the elastic constants, and the bulk, shear and Young's moduli", "method": {"name": "small strains, starting from the crystal as relaxed in optB86b-vdW", "program": "VASP 6.6.1", "run_in": "optB86b-vdW", "as_run": ["VASP strained the relaxed crystal, in optB86b-vdW."], "in_general": "The cell is strained slightly along each independent direction, its atoms are relaxed, and the elastic constants are read from the stresses, in the ground state's own method and magnetic order. The moduli are Hill's means for a dense polycrystal at 0 K. They say how a perfect crystal gives at first, and nothing of when it yields or breaks. Our DFT code, VASP or ABINIT gives the forces and stresses, and our own scripts fit the constants to them. Outside our DFT code they also relax the atoms, and they correct VASP's stress for its cutoff."}, "notes": ["VASP strained the relaxed crystal, in optB86b-vdW."], "values": {"bulk_modulus_in_GPa": 144, "shear_modulus_in_GPa": 98, "Young's_modulus_in_GPa": 239}, "structure": {"cell": {"a": 3.157, "c": 13.671}, "sites": [["Ti", "4f", "1/3", "2/3", 0.5814], ["Sn", "2c", "1/3", "2/3", 0.25], ["C", "2a", 0, 0, 0]], "relaxed_in": "optB86b-vdW", "starting_structure": "a calculated one from the Materials Project"}, "notes_on_the_results": {"notes": ["Elastic constants in GPa (atoms relaxed under strains of about 2%, x along a and y in the plane of a and b): C₁₁ = 272, C₁₂ = 86.1, C₁₃ = 77.7, C₃₃ = 273, C₄₄ = 102.", "A polycrystal, by Hill's mean: bulk modulus 144 GPa, shear modulus 97.6 GPa, Young's modulus 239 GPa, Poisson's ratio 0.22."]}, "run_times": {"this_calculation": ["The learned potential PET-OMat, finite-difference Hessian to precondition DFT's relaxation, 4 runs (8 atoms): 10 to 12 s each on 4 vCPUs (AMD EPYC), summing to 45 s.", "VASP, optB86b-vdW relaxation in a fixed cell for the elastic constants, 4 runs (8 atoms, 2,205 k-points): from 5.8 min to 40 min (both of those: 3 steps) on 16 vCPUs (AMD EPYC), summing to 92 min.", "Together these used 25 vCPU-hours."]}}